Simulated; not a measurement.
{"formula": "RbInMo2O8", "space_group": "P-3m1", "property": "effective masses", "method": {"name": "r²SCAN without spin–orbit coupling or phonons, as the bare bands' conductivity masses, averaged over each edge's carriers at 300 K", "program": "The DFT code and BoltzTraP2 26.3.1"}, "notes": ["A carrier's mass is the harmonic mean over directions.", "The distance to the next band is the least at one k-point, among the states within 0.1 eV of the edge.", "The remaining notes are on the crystal's structure and ground state.", "A real form can lie above another if it is made at high pressure or temperature. DFT can also misrank two forms, as r²SCAN puts rutile above anatase, and hcp Co above bcc.", "In a wide-gap oxide of Ti, V, Nb, Ta, Mo or W, the gap in r²SCAN is typically 0 to 15% below the measured edge of absorption, by our tests."], "caution": "Some of these results are doubtful; see the notes after them.", "values": {"electron_mass_mₑ": 4.7, "electron_masses_by_direction_mₑ": {"in the ab plane": 3.2, "along c": 46}, "electron_density_of_states_mass_mₑ": 12, "effective_density_of_conduction_states_at_300_K_per_cm3": 1e+21, "conduction_bottom_at": "M", "distance_to_the_next_conduction_band_eV": 0.09, "hole_mass_mₑ": 3.8, "hole_masses_by_direction_mₑ": {"in the ab plane": 3.5, "along c": 4.7}, "hole_density_of_states_mass_mₑ": 11, "effective_density_of_valence_states_at_300_K_per_cm3": 9e+20, "valence_top_at": "M", "distance_to_the_next_valence_band_eV": 0.0}, "structure": {"cell": {"a": 5.855, "c": 7.593}, "sites": [["Rb", "1a", 0, 0, 0], ["In", "1b", 0, 0, 0.5], ["Mo", "2d", "1/3", "2/3", 0.2559], ["O", "2d", "1/3", "2/3", 0.0294], ["O", "6i", 0.1667, 0.8333, 0.3292]], "relaxed_in": "r²SCAN", "starting_structure": "a calculated one from the Materials Project"}, "ground_state": {"method": "r²SCAN", "program": "dft", "energy_above_hull_meV_per_atom": 7, "magnetic_order": "none"}, "notes_on_the_results": {"notes": ["The remaining notes are on the crystal's structure and ground state.", "The crystal lies 7 meV per atom above another structure of this formula, a measured one (COD 1526668) in space group Pnma."], "on_the_method": {"known_error": "We have no test on bands as narrow as its electrons' and holes', whose masses depend strongly on the functional, and whose real carriers often hop as small polarons."}}, "run_times": {"this_property": ["r²SCAN single point with band energies, 2 runs (12 atoms, 48 k-points): 7 s (bands at 2 k-points) and 33 s (bands at 38 k-points) on 4 vCPUs (AMD EPYC).", "r²SCAN single point with band energies, 4 runs (12 atoms, 48 k-points): from 10 s (bands at 261 k-points) to 13 s (bands at 320 k-points) on 16 vCPUs (AMD EPYC), summing to 44 s.", "BoltzTraP2, band interpolation and Boltzmann transport (12 atoms, 10 bands, 492 irreducible k-points): 6 s on 4 vCPUs (AMD EPYC).", "Together these used 15 vCPU-minutes."]}}